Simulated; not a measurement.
{"formula": "Ag4AuGa4", "space_group": "I4/mmm", "property": "electric field gradients and quadrupole couplings", "method": {"name": "r²SCAN", "program": "dft", "known_error": "These runs use's own PAW data, which differ from the ground state's."}, "notes": ["The gradients are for atoms at rest. Vzz is the tensor's principal value of largest size. A coupling is the size of eQVzz/h, for the isotope's tabulated quadrupole moment Q (Stone, IAEA, INDC(NDS)-0833, 2021).", "Spin–orbit coupling is left out, which can move the gradients at and beside Au. In our tests it moved some heavy elements' by next to nothing, and Bi's in Bi₂Se₃ by over half."], "caution": "Some of these results are doubtful; see the notes after them.", "structure": {"cell": {"a": 8.687, "c": 4.066}, "sites": [["Ag", "8h", 0.3314, 0.3314, 0], ["Au", "2a", 0, 0, 0], ["Ga", "8i", 0.3332, 0, 0]], "relaxed_in": "r²SCAN", "starting_structure": "a calculated one from the Alexandria database"}, "values": {"sites": {"Ag": {"Vzz_1e21_V_per_m2": -2.31, "asymmetry": 0.88}, "Au": {"Vzz_1e21_V_per_m2": -6.07, "asymmetry": 0.0, "Vzz_axis": "along c", "isotope": "197Au", "quadrupole_coupling_size_MHz": 80.2, "highest_NQR_line_MHz": 40.1}, "Ga": {"Vzz_1e21_V_per_m2": -0.71, "asymmetry": 0.06, "isotope": "69Ga", "quadrupole_coupling_size_MHz": 2.93, "highest_NQR_line_MHz": 1.47}}}, "ground_state": {"method": "r²SCAN", "program": "dft", "energy_above_hull_meV_per_atom": 106, "magnetic_order": "none"}, "notes_on_the_results": {"notes": ["By Löwdin's projections in the DFT code, Au's d orbitals hold 9.71 electrons, and dxy + dx²−y² − (dxz + dyz)/2 − dz² is −0.03, with z along the axis of Vzz. These counts move charge from anions to cations, so they compare only between sites with like neighbours, and to about 0.03 electron. A positive imbalance makes Vzz more positive, but uneven p orbitals, which aren't counted, often outweigh it.", "The gradient at Au is less sure than the known error says. Those of linear gold(I) were 11 to 38% too small, and those of square-planar gold(III) up to 1.9 mm/s off, most of all where the measured one is near zero.", "At Ag and Ga, a coarser mesh of k-points may change the gradient by up to a quarter, or by 0.04 × 10²¹ V/m² where it is small.", "Where the asymmetry is near 1, Vzz's sign and axis say little."]}, "run_times": {"this_property": ["r²SCAN single point with electric field gradients (9 atoms, 2,560 k-points): 1.9 min on 4 vCPUs (Intel Xeon).", "r²SCAN single point with electric field gradients on a coarser k-mesh as a check (9 atoms, 1,296 k-points): 62 s on 4 vCPUs (Intel Xeon).", "r²SCAN single point (9 atoms, 648 k-points): 27 s on 4 vCPUs (Intel Xeon).", "Together these used 14 vCPU-minutes."]}}